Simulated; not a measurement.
{"formula": "NiAu5Zn4", "space_group": "P4/mmm", "property": "orbital make-up of the electronic states", "method": {"name": "r²SCAN, with Löwdin's projections of the states", "program": "our DFT code", "known_error": "In our tests on 61 crystals, our DFT code and VASP agreed within 0.05 eV on a centre and 1 point on a share nine times in ten, but another choice of orbitals often changes a share by 10 to 60% of itself, and typically moves a centre by 0.1 eV, or by 0.3 for an early metal's d and 0.7 for a metal's p."}, "notes": ["Our DFT code projects the states on free atoms' orbitals, made orthogonal by Löwdin's method, and our own script averages over energy, so counts and shares are approximate.", "A shell's centre is the mean energy of the middle 80% of its filled states, over all its element's atoms, and its marks are the means around their 10% and 90% points. Its count includes its share of the bonds, so a formally empty shell has one too.", "In our tests against measurement (in arXiv:1505.05245 and arXiv:2007.11150), r²SCAN put the d states of Zn and Cd 1.6 to 3.2 eV too high.", "Energies are from the Fermi level, and states are counted down to −12 eV, or −17 for Zn 3d. A shell may have gaps between its marks, so its centre is a mean and needn't be a level. Weight in a distant band can pull a mark far out, and the centre too.", "Densities of states are of both spins, and are converged to about 5%, except beside narrow peaks and in dips. Those at the Fermi level are averaged over about 0.1 eV, so beside a steep edge they take in its tail.", "These states are calculated without spin–orbit coupling, which would split Au 5d."], "caution": "Some of these results are doubtful; see the notes after them.", "structure": {"cell": {"a": 3.089, "c": 15.963}, "sites": [["Ni", "1a", 0, 0, 0], ["Au", "1d", 0.5, 0.5, 0.5], ["Au", "2h", 0.5, 0.5, 0.094], ["Au", "2h", 0.5, 0.5, 0.2956], ["Zn", "2g", 0, 0, 0.1909], ["Zn", "2g", 0, 0, 0.398]], "relaxed_in": "r²SCAN", "starting_structure": "a calculated one from the Alexandria database"}, "values": {"filled_shells": {"Ni 3d": {"electrons_per_atom": 9.0, "centre_eV": -1.05, "lower_mark_eV": -3.2, "upper_mark_eV": -0.4}, "Au 5d": {"electrons_per_atom": 9.8, "centre_eV": -5.08, "lower_mark_eV": -7.0, "upper_mark_eV": -3.5}, "Zn 3d": {"electrons_per_atom": 10.0, "centre_eV": -7.92, "lower_mark_eV": -8.3, "upper_mark_eV": -6.8}}, "states_at_the_fermi_level_per_eV_per_atom": 0.32, "mean_states_per_eV_per_atom_in_ranges_from_the_fermi_level": {"−1.5 to 0 eV": 0.75, "−0.3 to 0 eV": 0.39, "0 to 0.3 eV": 0.31, "0 to 1.5 eV": 0.26}, "shares_at_the_fermi_level_percent": {"Ni 3d": 33, "Au 5d": 10, "Zn 3d": 1, "the rest": 56}, "states_at_the_fermi_level_per_eV_per_atom_of_its_element": {"Ni 3d": 1.07, "Au 5d": 0.066, "Zn 3d": 0.005}}, "ground_state": {"method": "r²SCAN", "program": "our DFT code", "energy_above_hull_meV_per_atom": 47, "magnetic_order": "none"}, "notes_on_the_results": {"notes": ["Within 1.5 eV of the Fermi level the density of states, per eV and atom and averaged over about 0.1 eV, is highest (1.04) at −0.90 eV. It stays above half of that from −1.48 to −0.38 eV. Within 1.5 eV of the Fermi level it is lowest (0.22) at +1.20 eV.", "The rest of the states lies in shells that aren't named, such as most elements' outer s, or in no orbital, as between the atoms. At the Fermi level it is so large that the named shells are a poor description. Most metals' empty p shells aren't projected on, so their neighbours' counts and shares take in part of that weight."]}, "run_times": {"this_property": ["Our DFT code, r²SCAN single point with density of states (10 atoms, 432 k-points, 2,205-point k-mesh for the density of states): 18 s on 16 vCPUs (AMD EPYC)."]}}